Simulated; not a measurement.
{"material": "amorphous Si₇₂Ca₂₈ oxynitride with 17% N", "nominal_atomic_percent": {"Ca": 10.83, "N": 10.42, "O": 50.89, "Si": 27.85}, "how_its_cells_were_made": "The learned potential PET-MAD-S 1.6 cooled 6 melts of about 97 atoms (starting temperature 3900 to 4300 K) at 86 to 94 K/ps, with its pressure corrected to DFT's, to 45% of their starting temperature, and then to 300 K in a few ps. VASP, in r²SCAN+rVV10 without spin, then relaxed each glass's atoms and volume at 0 K. Springs kept the hot anions from pairing. So fast a quench leaves more disorder than a real glass has, and the composition may really crystallise or unmix.", "cells": 6, "density": {"method": "The volume that VASP's r²SCAN+rVV10 gave after the learned potential's quench.", "known_error": "It was 4% from the measured density (root mean square) in 45 oxide glasses and dense films.", "g_per_cm3": 2.65}, "thermal_conductivity": {"method": "Calculated by the harmonic theory of Allen and Feldman, in r²SCAN+rVV10 without spin, by our plane-wave PAW DFT code. That relaxed each cell's atoms again at its volume, to 0.003 eV/Å, and found its force constants by perturbation theory, at 500 eV and Γ. They were interpolated to 4×4×4 wavevectors, with the long-ranged forces of the Born charges. A mode's diffusivity sums its couplings to the others by the heat flux, and we gave that sum's delta function a Gaussian's standard deviation of 1.4 to 1.5 meV, which is four spacings of the lower half of the modes. The modes have Bose–Einstein statistics, and the structure is frozen at every temperature. Anharmonicity, the long free paths of sound waves, any electrons' heat and a film's interfaces are left out.", "known_error": "It usually reads low, and it failed its check on films. For about 55 bulk oxide glasses at room temperature, it gave a median 0.8 of the measured value, and 0.65 to 1.1 for eight in ten. About a quarter of those were measured as diffusivities, which we multiplied by our own heat capacities. For 19 oxide and nitride films the median was 0.8 too, but that range was 0.5 to 1.6, and it predicted the changes between one laboratory's films no better than assuming none. In–Zn and In–Ga–Zn oxides read 0.45 to 0.75, and no oxide of Hf or Zr could be checked. Other temperatures are nearly unchecked, and the cold values can be much lower still, as Si₃N₄'s was at 100 K.", "numerical_tests": "In tests on three to fourteen oxide cells each, other k-points, a higher cutoff or HSE06 moved the value at 300 K by under 2%. Twice the atoms moved Al₂O₃'s by 2%, and SiO₂'s by −1 ± 8%. VASP's force constants, with our own sum, agreed within 3% in two cells.", "cautions": ["Some of these results are doubtful; see the notes after them."], "at_300_k_w_per_m_k": 0.903, "its_standard_error_over_the_cells": 0.02, "by_cell_at_300_k_w_per_m_k": {"1": 0.92, "2": 0.872, "3": 0.977, "4": 0.899, "5": 0.861, "6": 0.889}, "thermal_diffusivity_at_300_k_mm2_per_s": 0.47, "by_temperature_w_per_m_k": {"100 K": 0.458, "150 K": 0.635, "200 K": 0.755, "250 K": 0.84, "300 K": 0.903, "400 K": 0.988, "500 K": 1.04, "600 K": 1.07}, "notes_on_the_results": {"cautions": ["In cell 3, some interpolated modes away from Γ are imaginary, and are left out."]}}, "minimum_thermal_conductivity": {"method": "Cahill and Pohl's formula, for comparison, with the speeds of sound from Voigt's averages of VASP's r²SCAN+rVV10 elastic constants. For those a learned potential proposed how the ions follow a strain.", "known_error": "For about 75 oxides and nitrides, the value at 300 K was a median 1.0 times the measured one, and 0.7 to 1.6 for eight in ten. Such cells' Young's moduli average about a fifth under the measured ones, so the speeds are probably a tenth low.", "longitudinal_and_transverse_speeds_km_per_s": [6.14, 3.42], "at_300_k_w_per_m_k": 1.1, "at_high_temperature_w_per_m_k": 1.3}, "thermodynamics": {"method": "Our harmonic sums over the same r²SCAN+rVV10 modes of our DFT code, at constant volume.", "known_error": "They weren't checked against measurements. They leave out anharmonicity, expansion, the glass transition and the configurational entropy.", "heat_capacity_j_per_g_k": {"100 K": 0.268, "150 K": 0.418, "200 K": 0.541, "250 K": 0.641, "300 K": 0.723, "400 K": 0.845, "500 K": 0.926, "600 K": 0.981}, "vibrational_entropy_at_300_k_j_per_k_and_mole_of_atoms": 15.3, "zero_point_energy_mev_per_atom": 95.2}, "vibrations": {"method": "Our sums over the same harmonic r²SCAN+rVV10 modes and Allen–Feldman diffusivities of our DFT code, with the cells pooled. A participation ratio is 1 where all atoms share a mode's energy equally.", "known_error": "They weren't checked against measurements. In four cells of various glasses, VASP's wavenumbers agreed within about 5 cm⁻¹ (root mean square). So small a cell describes the lowest band poorly, and overstates a localised mode's participation ratio.", "columns": ["per cent of the modes", "their mean diffusivity in mm²/s", "per cent of the conductivity at 300 K", "their mean participation ratio at Γ", "per cent of the infrared intensity at Γ, by the Born charges of every cell"], "by_wavenumber_per_cm": {"0 to 100": [5.8, 0.896, 17.3, 0.31, 0.7], "100 to 200": [14.0, 0.658, 29.7, 0.37, 2.5], "200 to 300": [13.9, 0.504, 20.9, 0.42, 3.7], "300 to 400": [12.8, 0.398, 13.7, 0.47, 5.3], "400 to 500": [12.1, 0.337, 9.5, 0.45, 9.8], "500 to 600": [6.4, 0.224, 2.9, 0.36, 4.3], "600 to 700": [5.3, 0.224, 1.9, 0.29, 4.0], "700 to 800": [6.0, 0.198, 1.5, 0.26, 6.0], "800 to 900": [4.8, 0.118, 0.6, 0.15, 12.0], "900 to 1000": [6.5, 0.149, 0.7, 0.14, 21.4], "1000 to 1100": [7.1, 0.218, 0.9, 0.17, 18.7], "1100 to 1200": [4.6, 0.228, 0.4, 0.11, 10.2], "1200 to 1300": [0.8, 0.118, 0.0, 0.03, 1.5]}}, "dielectric_response": {"method": "Perturbation theory in r²SCAN+rVV10 by our DFT code, on a shifted 2×2×2 mesh, with the ions' part from the harmonic modes at Γ. One soft mode can dominate that part in a cell, so these are medians over every cell.", "known_error": "These weren't themselves checked against measurements. In 356 oxide cells both constants were a median 2% above those of a method in VASP, whose static constant erred by about 25% against measured oxides. That one was 1.6 to 1.8 times too high for five of nine films with much La or Zr, and only 0.4 to 0.6 of the four highest measured constants, those of Nb₂O₅, SrTa₂O₆, LaLuO₃ and a bismuth borate.", "electronic_dielectric_constant": 2.7, "static_dielectric_constant": 7.6, "mean_born_charges_e": {"Ca": 2.36, "N": -2.07, "O": -1.78, "Si": 3.12}}, "run_times": ["r²SCAN+rVV10 relaxation, perturbation theory with a field and Allen–Feldman sums in our DFT code, 6 runs (96 to 98 atoms): 349 to 441 s each on 16 vCPUs (AMD EPYC)."]}